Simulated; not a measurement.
{"material": "Pm-3m TmMg(110) on P-3m1 Co₂AlSi₂(11-20)", "family": "joints between two conductors", "design": {"substrate": "Co2AlSi2", "film": "TmMg", "fit": 1}, "method": "One abrupt interface between two stoichiometric slabs in vacuum, at 0 K, with the film strained to the substrate. Indices are on the axes of each space group's standard setting. Each crystal was relaxed beforehand in r²SCAN+rVV10 in VASP. The learned potential PET-MAD ranked its faces and endings, and with D3 chose the arrangement, and but for magnetic metals and some other magnets set the film's thinning and inner displacements and each slab's far face, which DFT holds as they are. r²SCAN+rVV10 in our DFT code (PAW, 480 eV, dipole correction) relaxed up to 6 Å on each side of the interface, and the same atoms of each slab alone, for up to three pairs of endings. The values are those of the pair with the highest work of separation less the cost of its two cuts, which is the potential's less what the bare slabs gain in DFT.", "check_against_measurements": {"summary": "The works were compared with published values for 30 pairs. The 6 pairs of solid elements, whose values rest on estimated surface energies, were 0.27 J/m² off (root mean square), but the 24 of a metal on a carbide, nitride or boride, mostly measured as liquid drops and then raised by 28% (the median by which the solid metals' calculated surface energies exceed their liquids' measured surface tensions), were 1.3 J/m² too high on average, and their differences hardly beat predicting none (1.15 against 1.26 J/m²). The work functions of 41 faces, nearly all of elements, were 0.31 eV off, and 0.11 eV too low on average. Works between other compounds, and the distance, are unchecked. About a fifth of the library was added after this comparison: most of its magnets, ordered alloys and semimetals, every crystal of over 24 atoms, and those with Pr, Nd or a noble gas.", "properties": {"work of separation": {"bar": "missed, with an error in a change of 1.18 J/m², against a bar of 0.45 and 1.44 for predicting no change", "least_change_taken_as_resolved": "1.45 J/m²"}, "contact potential": {"bar": "missed, with an error in a change of 0.41 eV, against a bar of 0.30 and 0.82 for predicting no change", "least_change_taken_as_resolved": "0.45 eV"}}}, "known_limit": "Where our DFT code holds a lanthanide's 4f shell in the core, it uses pslibrary's PAW files with an added f projector. That projector was set by agreement with VASP, so a repeat in VASP isn't wholly independent.", "warnings": ["The 4f electrons of Tm are held in the core, as for a trivalent atom, by pslibrary's PAW files with an added f projector that was set by agreement with VASP.", "Nothing tests how far the two crystals would react in time, or whether this interface could be grown. Other faces, endings or oxygen contents can give very different values."], "substrate": {"formula": "Co2AlSi2", "space_group": "P-3m1", "lattice_lengths_A": [3.884, 3.884, 4.58], "face": "(11-20)", "cells_in_the_ending": 1, "outer_planes_before_relaxing": "Co₂AlSi₂, Co₂AlSi₂ at 1.9 Å", "on_the_relaxed_bare_face": "each element's outermost atom lies at a depth of 0.0 Å for Al, 0.2 Å for Co and 0.2 Å for Si", "bare_work_function_eV": 5.0}, "film": {"formula": "TmMg", "space_group": "Pm-3m", "lattice_lengths_A": [3.736, 3.736, 3.736], "face": "(110)", "cells_in_the_ending": 1, "outer_planes_before_relaxing": "TmMg, TmMg at 2.6 Å", "on_the_relaxed_bare_face": "each element's outermost atom lies at a depth of 0.0 Å for Mg and 0.3 Å for Tm", "note": "The lattice lengths are the unstrained crystal's, and the bare levels the strained film's.", "bare_work_function_eV": 3.78}, "fit": "3 cells of TmMg(110) on 2 of Co₂AlSi₂(11-20), with [1-11] along [1-100], in 61.6 Å² and 90 atoms; the film is strained by +4.0% and +0.1% in the plane and −0.6% along its normal", "values": {"work_of_separation_J_per_m2": 3.0, "shortest_distance_across_A": 2.45, "contact_potential_eV": -1.22}, "standard_errors": {}, "definitions": {"work_of_separation_J_per_m2": "The energy to part the interface into two relaxed slabs, with the film still strained.", "shortest_distance_across_A": "The shortest distance between an atom of the substrate and one of the film.", "contact_potential_eV": "The film's work function less the substrate's, on the bare faces that join."}, "search": ["the learned potential PET-MAD, with D3's dispersion, relaxed 32 placings, and has a work of separation of 2.98 J/m² for this one", "Co₂AlSi₂ ends, before relaxing and in one cell of its face, in Co₂AlSi₂, Co₂AlSi₂ at 1.9 Å", "TmMg ends, before relaxing and in one cell of its face, in TmMg, TmMg at 2.6 Å", "the potential has no spin, and was given Y in place of Tm"], "other_endings": [], "bonding": "shortest distance across 2.45 Å (Tm–Co, the film's atom first); contacts within 1.17 times their covalent radii and 0.7 Å of both atoms' shortest: Tm–Co 6.5 per nm² at 2.45–3.26 Å, Mg–Si 6.5 per nm² at 2.74–2.91 Å, Mg–Al 3.2 per nm² at 2.77 Å, Mg–Co 6.5 per nm² at 2.87–2.91 Å, Tm–Al 3.2 per nm² at 3.07 Å, Tm–Si 3.2 per nm² at 3.13 Å", "structure": {"cell_A": [[0.0, 6.727, 0.0], [-9.161, 0.0, 0.0], [0.0, 0.0, 36.0]], "symbols": "Co Co Al Si Si Co Co Al Si Si Co Co Al Si Si Co Co Al Si Si Co Co Al Si Si Co Co Al Si Si Co Co Al Si Si Co Co Al Si Si Co Co Al Si Si Co Co Al Si Si Co Co Al Si Si Co Co Al Si Si Tm Mg Tm Mg Tm Mg Tm Mg Tm Mg Tm Mg Tm Mg Tm Mg Tm Mg Tm Mg Tm Mg Tm Mg Tm Mg Tm Mg Tm Mg", "substrate_atoms": 60, "positions_from_the_learned_potential_A": [[-0.7, 1.11, 6.72], [-3.88, 5.63, 6.72], [-4.57, 3.36, 6.52], [-2.96, 1.06, 6.73], [-1.61, 5.67, 6.73], [-0.75, 4.46, 8.62], [-3.83, 2.26, 8.62], [-4.58, 0.0, 8.63], [-3.0, 4.48, 8.56], [-1.58, 2.25, 8.55], [-0.74, 1.12, 10.56], [-3.84, 5.61, 10.55], [-4.58, 3.36, 10.55], [-2.99, 1.13, 10.53], [-1.59, 5.59, 10.53], [-0.74, 4.48, 12.5], [-3.84, 2.25, 12.5], [-4.59, 0.01, 12.48], [-2.99, 4.49, 12.48], [-1.59, 2.24, 12.48], [-0.72, 1.1, 14.43], [-3.86, 5.62, 14.43], [-4.68, 3.41, 14.41], [-2.98, 1.11, 14.4], [-1.6, 5.62, 14.4], [-0.74, 4.45, 16.2], [-3.84, 2.29, 16.2], [-4.48, 0.03, 16.44], [-2.97, 4.43, 16.27], [-1.6, 2.29, 16.27], [-5.28, 1.11, 6.72], [-8.46, 5.63, 6.72], [-9.15, 3.36, 6.52], [-7.55, 1.06, 6.73], [-6.19, 5.67, 6.73], [-5.33, 4.46, 8.62], [-8.41, 2.26, 8.62], [-0.0, 0.0, 8.63], [-7.58, 4.48, 8.56], [-6.16, 2.25, 8.55], [-5.32, 1.12, 10.56], [-8.42, 5.61, 10.55], [-0.0, 3.36, 10.55], [-7.57, 1.13, 10.53], [-6.17, 5.59, 10.53], [-5.33, 4.49, 12.48], [-8.42, 2.23, 12.48], [-9.15, 6.72, 12.48], [-7.56, 4.49, 12.47], [-6.18, 2.23, 12.47], [-5.35, 1.12, 14.43], [-8.4, 5.61, 14.43], [-9.06, 3.32, 14.41], [-7.58, 1.1, 14.46], [-6.16, 5.63, 14.46], [-5.3, 4.49, 16.52], [-8.44, 2.23, 16.51], [-0.1, 6.7, 16.43], [-7.57, 4.47, 16.31], [-6.17, 2.25, 16.32], [-6.87, 6.72, 29.3], [-6.87, 3.36, 29.48], [-8.4, 2.24, 26.8], [-5.35, 1.12, 26.7], [-6.87, 6.72, 24.07], [-6.87, 3.36, 24.07], [-8.39, 2.3, 21.46], [-5.42, 0.99, 21.31], [-6.87, 6.72, 18.37], [-6.88, 3.35, 18.71], [-3.81, 2.24, 29.3], [-3.81, 5.6, 29.48], [-5.34, 4.48, 26.8], [-2.29, 3.36, 26.7], [-3.82, 2.24, 24.07], [-3.82, 5.6, 24.07], [-5.36, 4.4, 21.46], [-2.28, 3.36, 21.36], [-3.85, 2.18, 18.71], [-3.89, 5.5, 18.84], [-0.76, 4.48, 29.3], [-0.76, 1.12, 29.48], [-2.29, 6.72, 26.8], [-8.4, 5.6, 26.7], [-0.76, 4.48, 24.07], [-0.76, 1.12, 24.07], [-2.29, 6.72, 21.43], [-8.32, 5.7, 21.31], [-0.74, 4.53, 18.7], [-0.69, 1.22, 18.83]], "relaxed_positions_A": [[-0.7, 1.11, 6.72], [-3.88, 5.63, 6.72], [-4.57, 3.36, 6.52], [-2.96, 1.06, 6.73], [-1.61, 5.67, 6.73], [-0.75, 4.46, 8.62], [-3.83, 2.26, 8.62], [-4.58, 0.0, 8.63], [-3.0, 4.48, 8.56], [-1.58, 2.25, 8.55], [-0.74, 1.12, 10.56], [-3.84, 5.61, 10.55], [-4.58, 3.36, 10.55], [-2.99, 1.13, 10.53], [-1.59, 5.59, 10.53], [-0.74, 4.48, 12.52], [-3.84, 2.25, 12.52], [-4.58, 0.01, 12.48], [-2.98, 4.49, 12.48], [-1.6, 2.24, 12.48], [-0.72, 1.1, 14.44], [-3.86, 5.63, 14.44], [-4.67, 3.42, 14.43], [-2.98, 1.11, 14.4], [-1.6, 5.62, 14.4], [-0.74, 4.43, 16.25], [-3.84, 2.3, 16.25], [-4.47, 0.03, 16.42], [-2.98, 4.44, 16.28], [-1.6, 2.29, 16.28], [-5.28, 1.11, 6.72], [-8.46, 5.63, 6.72], [-9.15, 3.36, 6.52], [-7.55, 1.06, 6.73], [-6.19, 5.67, 6.73], [-5.33, 4.46, 8.62], [-8.41, 2.26, 8.62], [-0.0, 0.0, 8.63], [-7.58, 4.48, 8.56], [-6.16, 2.25, 8.55], [-5.32, 1.12, 10.56], [-8.42, 5.61, 10.55], [-0.0, 3.36, 10.55], [-7.57, 1.13, 10.53], [-6.17, 5.59, 10.53], [-5.32, 4.5, 12.49], [-8.42, 2.23, 12.49], [-9.16, 6.72, 12.48], [-7.56, 4.49, 12.47], [-6.18, 2.24, 12.47], [-5.35, 1.13, 14.44], [-8.4, 5.59, 14.44], [-9.07, 3.31, 14.43], [-7.58, 1.09, 14.45], [-6.16, 5.63, 14.46], [-5.31, 4.5, 16.54], [-8.44, 2.22, 16.54], [-0.11, 6.69, 16.42], [-7.57, 4.46, 16.3], [-6.17, 2.27, 16.3], [-6.87, 6.72, 29.16], [-6.87, 3.36, 29.34], [-8.39, 2.23, 26.67], [-5.34, 1.12, 26.57], [-6.87, 6.72, 23.94], [-6.87, 3.36, 23.94], [-8.38, 2.3, 21.4], [-5.41, 1.01, 21.24], [-6.87, 6.72, 18.34], [-6.87, 3.36, 18.71], [-3.81, 2.23, 29.16], [-3.81, 5.6, 29.34], [-5.34, 4.48, 26.67], [-2.29, 3.36, 26.57], [-3.82, 2.24, 23.94], [-3.82, 5.6, 23.94], [-5.36, 4.41, 21.4], [-2.29, 3.36, 21.29], [-3.84, 2.19, 18.7], [-3.89, 5.51, 18.83], [-0.76, 4.48, 29.16], [-0.76, 1.12, 29.34], [-2.29, 6.72, 26.67], [-8.4, 5.6, 26.57], [-0.76, 4.48, 23.94], [-0.76, 1.12, 23.94], [-2.29, 6.72, 21.36], [-8.33, 5.7, 21.24], [-0.74, 4.53, 18.69], [-0.7, 1.21, 18.83]], "largest_force_eV_per_A": 0.01}, "run_times": ["structure search with the learned potential PET-MAD and D3 (90 atoms): 221 s on 16 vCPUs (AMD EPYC).", "r²SCAN+rVV10 relaxation of a slab in our DFT code, 3 runs (30 to 90 atoms): 63 to 187 s each on 16 vCPUs (AMD EPYC, Intel Xeon).", "r²SCAN+rVV10 single point of a slab in our DFT code, 3 runs (30 to 90 atoms): 23 to 183 s each on 16 vCPUs (AMD EPYC)."]}